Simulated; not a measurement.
{"formula": "Ta2CrB2", "space_group": "P4/mbm", "property": "Seebeck coefficient against doping and temperature", "of": {"carriers": "holes"}, "method": {"name": "Boltzmann equation at a constant relaxation time, on r²SCAN's bands with spin–orbit coupling", "program": "The DFT code and BoltzTraP2 26.3.1", "known_error": "In our tests on six undoped semimetals at 300 K, it had the wrong sign in four, and missed the measured coefficients by 9 to 177 μV/K. In later tests with the DFT code on ScAs and WSi₂, whose bands overlap by over 1 eV, it had the right signs, and missed their small coefficients by up to 7 μV/K. Our only test on a doped crystal whose bands overlap by over 0.1 eV in r²SCAN was Cu₃SbSe₄, which is really a semiconductor, and there it missed measured coefficients by up to 340 μV/K."}, "notes": ["BoltzTraP2 interpolated the bands from 719 k-points that symmetry leaves distinct, and misses further points near the edges by about 3 meV.", "Each mass is that of one parabolic band with as many holes and the same conductivity or Seebeck coefficient. Those are of the holes alone, and count the undoped crystal's own among them.", "The values without an axis are for grains of all orientations side by side.", "While one sign of carrier conducts, the coefficient depends on how the relaxation time changes with energy, and not on its length. The second set of values has scattering in proportion to the density of states, which in doped crystals missed measurements by more, nearly always falling short, and sometimes had the wrong sign. Among undoped semimetals it had the measured sign in CoSi, NbP, NbAs, TaAs and ScAs, but on r²SCAN's bands not in Fe₂VAl.", "Doping only moves the Fermi level in the static crystal's bands, which is crude at 10²¹ per cm³. Phonon drag and polarons are left out, and whether the crystal can be so doped or so heated isn't calculated."], "caution": "Some of these results are doubtful; see the notes after them.", "structure": {"cell": {"a": 5.916, "c": 3.223}, "sites": [["Ta", "4g", 0.1808, 0.6808, 0], ["Cr", "2b", 0, 0, 0.5], ["B", "4h", 0.3889, 0.8889, 0.5]], "relaxed_in": "r²SCAN", "starting_structure": "a calculated one from the Materials Project"}, "values": {"net_doping_per_cm3": [1e+18, 1e+19, 1e+20, 1e+21], "seebeck_coefficient_microvolt_per_K": {"300 K": [5, 5, 6, 15], "600 K": [5, 5, 7, 20], "900 K": [2, 2, 4, 17]}, "seebeck_coefficient_with_scattering_by_density_of_states_microvolt_per_K": {"300 K": [-30, -29, -28, -12], "600 K": [-46, -46, -45, -28], "900 K": [-41, -41, -40, -30]}, "seebeck_coefficient_by_axis_microvolt_per_K": {"a": {"300 K": [-8, -8, -6, 6], "600 K": [-10, -10, -8, 7], "900 K": [-13, -13, -11, 3]}, "c": {"300 K": [22, 22, 23, 25], "600 K": [28, 28, 29, 36], "900 K": [25, 26, 27, 37]}}, "conductivity_over_relaxation_time_1e18_per_ohm_m_s": {"300 K": [110, 110, 110, 110], "600 K": [120, 120, 120, 120], "900 K": [130, 130, 130, 140]}, "conductivity_over_relaxation_time_by_axis_1e18_per_ohm_m_s": {"a": {"300 K": [94, 94, 94, 93], "600 K": [110, 110, 110, 110], "900 K": [120, 120, 120, 120]}, "c": {"300 K": [140, 140, 140, 160], "600 K": [140, 140, 150, 160], "900 K": [160, 160, 160, 170]}}, "undoped_seebeck_coefficient_microvolt_per_K": {"300 K": 5, "600 K": 5, "900 K": 2}, "undoped_seebeck_coefficient_with_scattering_by_density_of_states_microvolt_per_K": {"300 K": -30, "600 K": -46, "900 K": -41}, "undoped_seebeck_coefficient_by_axis_microvolt_per_K": {"a": {"300 K": -8, "600 K": -10, "900 K": -13}, "c": {"300 K": 22, "600 K": 28, "900 K": 25}}, "undoped_conductivity_over_relaxation_time_1e18_per_ohm_m_s": {"300 K": 110, "600 K": 120, "900 K": 130}, "undoped_conductivity_over_relaxation_time_by_axis_1e18_per_ohm_m_s": {"a": {"300 K": 94, "600 K": 110, "900 K": 120}, "c": {"300 K": 140, "600 K": 140, "900 K": 160}}, "undoped_carriers_of_each_sign_per_cm3": {"300 K": 1.1e+21, "600 K": 1.2e+21, "900 K": 1.5e+21}, "fermi_level_below_the_valence_band_top_eV": {"300 K": [0.11, 0.11, 0.11, 0.15], "600 K": [0.1, 0.1, 0.1, 0.14], "900 K": [0.09, 0.09, 0.09, 0.13]}, "conductivity_mass_in_electron_masses": {"300 K": [0.91, 0.91, 0.91, 0.9], "600 K": [0.92, 0.92, 0.92, 0.93], "900 K": [0.96, 0.96, 0.96, 0.97]}, "seebeck_mass_in_electron_masses": {"300 K": [4.1, 4.1, 4.1, 4.2], "600 K": [3.9, 3.9, 3.9, 3.9], "900 K": [3.6, 3.6, 3.6, 3.5]}, "highest_power_factor_over_relaxation_time_1e10_W_per_m_K2_s": {"300 K": 2.5, "600 K": 4.9, "900 K": 4.1}, "doping_at_that_power_factor_per_cm3": {"300 K": 1e+21, "600 K": 1e+21, "900 K": 1e+21}, "seebeck_coefficient_at_that_power_factor_microvolt_per_K": {"300 K": 15, "600 K": 20, "900 K": 17}, "overlap_of_these_bands_eV": 0.47}, "ground_state": {"method": "r²SCAN", "program": "dft", "energy_above_hull_meV_per_atom": 0, "magnetic_order": "none"}, "notes_on_the_results": {"notes": ["The undoped crystal's own electrons and holes change the coefficient by 10 μV/K or more up to 10²¹ per cm³ at 300 K, up to 10²¹ at 600 K and up to 10²¹ at 900 K, and the second set's often at heavier doping and lower temperature too. Those values hang on the overlap, and on giving electrons and holes the same relaxation time. r²SCAN can close a real gap.", "The bands have an overlap of 0.47 eV, against an overlap of 0.48 eV without spin–orbit coupling. A narrow gap or an overlap can change much with the method, and these results with it.", "Within 0.3 eV of their top, the valence bands have maxima at a point near k = (0, 0, 0.16) (2 valleys), at a point near k = (0.02, 0, 0.15) (2 valleys, 0.06 eV lower), at a point near k = (0.08, 0, 0.5) (one valley, 0.17 eV lower) and at a point near k = (0.5, 0, 0.09) (4 valleys, 0.25 eV lower). Here k is in the reciprocal axes of the conventional cell. Valleys with a barrier of under 15 meV between them count as one.", "If the real crystal has a gap, even HSE06 may leave it too narrow or closed, since the structure was relaxed without one, which can move the bonds that set it.", "The undoped values hang on the overlap, and the coefficient above all on the assumption that electrons and holes have the same relaxation time. At 300, 600 and 900 K the two sets disagree even in its sign, so the bands alone don't settle it.", "The highest power factor is sought among the dopings of 10¹⁷ to 10²¹ per cm³ that give the coefficient the carriers' own sign, and leave the Fermi level within 0.5 eV of the overlap. At 300, 600 and 900 K it is still rising at one of those limits. At 300, 600 and 900 K its coefficient is under 100 μV/K in size, so the carriers' own conduction of heat would leave a poor thermoelectric."]}, "run_times": {"this_property": ["r²SCAN+SOC single point with band energies, 4 runs (10 atoms, 448 k-points): from 11 s (bands at 48 k-points) to 37 s (bands at 199 k-points) on 16 vCPUs (AMD EPYC), summing to 1.8 min.", "BoltzTraP2, band interpolation and Boltzmann transport (10 atoms, 10 bands, 719 irreducible k-points): 28 s on 4 vCPUs (Intel Xeon).", "BoltzTraP2, band interpolation and search for valleys (10 atoms, 10 bands, 719 irreducible k-points): 22 s on 4 vCPUs (Intel Xeon).", "Together these used 32 vCPU-minutes."]}}